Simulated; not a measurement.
{"formula": "Pd5InS", "space_group": "P4/mmm", "property": "optical response and colour of a metal", "method": {"name": "r²SCAN", "program": "dft", "known_error": "In our tests on 21 metals, its reflectance near 633 nm missed the measured one by 4 percentage points in the median, but by 19 to 28 in copper, TiN and AuAl₂, and in an earlier test by 38 in VN."}, "notes": ["The spectrum is that of independent particles, without local fields or spin–orbit coupling. The free electrons' damping isn't calculated, but taken as 0.1 eV. The transitions between bands are smeared by 0.1 eV, and their lifetimes, which would smooth peaks and dips, are left out.", "A reflectance is a flat surface's at normal incidence, and the colour is that of its mirror reflection in daylight. They and ε are means over polarisations. The film is free-standing and has that mean ε, and the sunlight is AM1.5G. The sphere is far smaller than the wavelength, and a value for a range is a mean over photon energy.", "The lowest plasmon is taken as the first energy at which ε₁ rises through zero with an ε₂ under 2, or under 5 if that zero is sharp."], "structure": {"cell": {"a": 3.996, "c": 6.929}, "sites": [["Pd", "1a", 0, 0, 0], ["Pd", "4i", 0, 0.5, 0.2906], ["In", "1c", 0.5, 0.5, 0], ["S", "1b", 0, 0, 0.5]], "relaxed_in": "r²SCAN", "starting_structure": "a calculated one from the Alexandria database"}, "values": {"unscreened_plasma_energy_of_free_electrons_eV": 3.2, "least_unscreened_plasma_energy_over_polarisations_eV": 3.09, "polarisation_of_plasmon_and_onset": "none, as they are those of the mean ε", "lowest_plasmon_eV": null, "interband_onset_eV": null, "reflectance_percent": {"450 nm": 56, "550 nm": 56, "633 nm": 61, "650 nm": 62}, "permittivity_at_633_nm": {"ε1": -6.3, "ε2": 20}, "interband_ε2": {"0.5 eV": 37, "0.75 eV": 33, "1 eV": 36, "1.25 eV": 42, "1.5 eV": 40, "2 eV": 19, "3 eV": 11, "5 eV": 5.5}, "plasmonic_quality_−ε1/ε2_at_633_nm": 0.32, "colour_CIELAB": {"L*": 80, "a*": 2, "b*": 1, "C*": 2}, "sunlight_absorbed_by_an_opaque_piece_percent": 40, "daylight_through_a_10_nm_film_percent": 24, "width_of_hyperbolic_range_eV": 0.0, "absorption_of_a_small_sphere_in_water_um2_per_um3": {"400 to 700 nm": 18, "700 to 1350 nm": 3.7}, "mean_interband_ε2_from_800_to_2500_nm": 38}, "ground_state": {"method": "r²SCAN", "program": "dft", "energy_above_hull_meV_per_atom": 13, "magnetic_order": "none"}, "notes_on_the_results": {"notes": ["The free electrons' plasma energy is 3.20 eV (3.1 across c and 3.4 along c). The mean ε₁ first rises through zero at 0.57 eV, but with an ε₂ of 37 that is too damped to count as a plasmon. The mean ε has no plasmon up to 24 eV.", "Up to 8 eV, the mean ε₂ of the transitions between bands has a local peak of 43 at 1.4 eV. It is already over 1 at 0.3 eV, the lowest energy that is looked at, so no onset is given.", "At 633 nm, depending on the polarisation, it reflects 63% across c and 56% along c, a contrast of 7 points.", "Between 0.5 and 5 eV, a small sphere of it in water absorbs with its most prominent peak at 4.28 eV, where its cross-section for each volume is 67 μm² per μm³ and ε is −0.95 + 5.4i for the polarisation that absorbs most. The sphere's plasmon needs ε₁ near −3.5 and a small ε₂.", "From 7.40 eV to 7.80 eV, ε₁ is negative for one polarisation and positive for another, and that is the widest of several such stretches. But to count as hyperbolic it has to be larger in size than ε₂ in both, and no such range is 0.05 eV wide. Within that stretch it comes nearest at 7.57 eV, where ε is −0.29 + 4.4i across c and 0.34 + 5.2i along c."]}, "run_times": {"this_property": ["r²SCAN single point with independent-particle optics (7 atoms, 512 k-points, 114 bands, k·p interpolation between the k-points): 70 s on 4 vCPUs (AMD EPYC)."]}}